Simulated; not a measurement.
{"formula": "Sr2MgPt4Si3", "space_group": "P-4m2", "property": "electric field gradients and quadrupole couplings", "method": {"name": "r²SCAN", "program": "dft", "known_error": "These runs use's own PAW data, which differ from the ground state's."}, "notes": ["The gradients are for atoms at rest. Vzz is the tensor's principal value of largest size. A coupling is the size of eQVzz/h, for the isotope's tabulated quadrupole moment Q (Stone, IAEA, INDC(NDS)-0833, 2021). A site's number counts its element's sites in the structure's order.", "Spin–orbit coupling is left out, which can move the gradients at and beside Pt. In our tests it moved some heavy elements' by next to nothing, and Bi's in Bi₂Se₃ by over half."], "caution": "Some of these results are doubtful; see the notes after them.", "structure": {"cell": {"a": 4.329, "c": 10.092}, "sites": [["Sr", "2g", 0, 0.5, 0.2525], ["Mg", "1a", 0, 0, 0], ["Pt", "1c", 0.5, 0.5, 0.5], ["Pt", "1d", 0, 0, 0.5], ["Pt", "2g", 0, 0.5, 0.8614], ["Si", "1b", 0.5, 0.5, 0], ["Si", "2g", 0, 0.5, 0.6216]], "relaxed_in": "r²SCAN", "starting_structure": "a calculated one from the Alexandria database"}, "values": {"sites": {"Sr": {"Vzz_1e21_V_per_m2": 2.88, "asymmetry": 0.66, "isotope": "87Sr", "quadrupole_coupling_size_MHz": 21.3, "highest_NQR_line_MHz": 3.41}, "Mg": {"Vzz_1e21_V_per_m2": 1.11, "asymmetry": 0.0, "isotope": "25Mg", "quadrupole_coupling_size_MHz": 5.33, "highest_NQR_line_MHz": 1.6}, "Pt1": {"Vzz_1e21_V_per_m2": 11.4, "asymmetry": 0.0, "Vzz_axis": "along c"}, "Pt2": {"Vzz_1e21_V_per_m2": 8.35, "asymmetry": 0.0, "Vzz_axis": "along c"}, "Pt3": {"Vzz_1e21_V_per_m2": 32.6, "asymmetry": 0.22, "Vzz_axis": "at right angles to c"}, "Si1": {"Vzz_1e21_V_per_m2": -0.63, "asymmetry": 0.0}, "Si2": {"Vzz_1e21_V_per_m2": -1.25, "asymmetry": 0.22}}}, "ground_state": {"method": "r²SCAN", "program": "dft", "energy_above_hull_meV_per_atom": 52, "magnetic_order": "none"}, "notes_on_the_results": {"notes": ["By Löwdin's projections in the DFT code, Pt1's d orbitals hold 9.01 electrons, and dxy + dx²−y² − (dxz + dyz)/2 − dz² is −0.08, with z along the axis of Vzz; Pt2's d orbitals hold 9.01 electrons, and dxy + dx²−y² − (dxz + dyz)/2 − dz² is −0.05, with z along the axis of Vzz; Pt3's d orbitals hold 9.14 electrons, and dxy + dx²−y² − (dxz + dyz)/2 − dz² is −0.13, with z along the axis of Vzz. These counts move charge from anions to cations, so they compare only between sites with like neighbours, and to about 0.03 electron. A positive imbalance makes Vzz more positive, but uneven p orbitals, which aren't counted, often outweigh it.", "The gradient at Pt1, Pt2 and Pt3 is what is left of large parts that cancel.", "At Sr, Mg, Si1 and Si2, a coarser mesh of k-points may change the gradient by up to a quarter, or by 0.04 × 10²¹ V/m² where it is small.", "We haven't compared a gradient at Pt1, Pt2 and Pt3 with measurement, so the known error doesn't cover it."]}, "run_times": {"this_property": ["r²SCAN single point with electric field gradients (10 atoms, 2,048 k-points): 85 s on 4 vCPUs (Intel Xeon).", "r²SCAN single point with electric field gradients on a coarser k-mesh as a check (10 atoms, 968 k-points): 90 s on 4 vCPUs (Intel Xeon).", "r²SCAN single point (10 atoms, 486 k-points): 31 s on 4 vCPUs (AMD EPYC).", "Together these used 14 vCPU-minutes."]}}